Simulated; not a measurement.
{"formula": "C21H17ClFN3O2", "space_group": "P1", "property": "orbital make-up of the electronic states", "method": {"name": "r²SCAN+rVV10, with Löwdin's projections of the states", "program": "our DFT code", "known_error": "In our tests on 61 crystals, our DFT code and VASP agreed within 0.05 eV on a centre and 1 point on a share nine times in ten, but another choice of orbitals often changes a share by 10 to 60% of itself, and typically moves a centre by 0.1 eV, or by 0.3 for an early metal's d and 0.7 for a metal's p."}, "notes": ["Our DFT code projects the states on free atoms' orbitals, made orthogonal by Löwdin's method, and our own script averages over energy, so counts and shares are approximate.", "A shell's centre is the mean energy of the middle 80% of its filled states, over all its element's atoms, and its marks are the means around their 10% and 90% points. Its count includes its share of the bonds, so a formally empty shell has one too.", "Energies are from the valence-band top, and states are counted down to −12 eV. A shell may have gaps between its marks, so its centre is a mean and needn't be a level. Weight in a distant band can pull a mark far out, and the centre too.", "The shares of the highest filled and the lowest empty state are means over any states that are degenerate with them. Those within 0.3 eV can differ, since a flatter band nearby can outweigh that state.", "The rest of the states lies in shells that aren't named, such as most elements' outer s, or in no orbital, as between the atoms.", "The remaining notes are on the crystal's structure and ground state.", "In a crystal of molecules, the gap in r²SCAN+rVV10 was typically 35 to 45% narrower than by G₀W₀ in our tests."], "caution": "Some of these results are doubtful; see the notes after them.", "values": {"filled_shells": {"C 2p": {"electrons_per_atom": 2.7, "centre_eV": -4.93, "lower_mark_eV": -9.4, "upper_mark_eV": -1.0}, "H 1s": {"electrons_per_atom": 0.7, "centre_eV": -5.55, "lower_mark_eV": -9.9, "upper_mark_eV": -3.0}, "O 2p": {"electrons_per_atom": 4.6, "centre_eV": -2.95, "lower_mark_eV": -6.4, "upper_mark_eV": -0.2}, "N 2p": {"electrons_per_atom": 3.2, "centre_eV": -4.65, "lower_mark_eV": -10.0, "upper_mark_eV": -0.4}, "Cl 3p": {"electrons_per_atom": 5.1, "centre_eV": -3.04, "lower_mark_eV": -6.4, "upper_mark_eV": -1.2}, "F 2p": {"electrons_per_atom": 5.2, "centre_eV": -5.89, "lower_mark_eV": -9.0, "upper_mark_eV": -3.1}}, "shares_within_0.3_eV_of_the_valence_band_top_percent": {"C 2p": 44, "O 2p": 32, "N 2p": 13, "Cl 3p": 5, "H 1s": 3, "the rest": 2}, "shares_within_0.3_eV_of_the_conduction_band_bottom_percent": {"C 2p": 65, "N 2p": 17, "O 2p": 8, "H 1s": 2, "Cl 3p": 1, "the rest": 6}, "shares_of_the_highest_filled_state_percent": {"C 2p": 65, "N 2p": 18, "Cl 3p": 10, "O 2p": 4, "H 1s": 1, "the rest": 1}, "shares_of_the_lowest_empty_state_percent": {"C 2p": 50, "N 2p": 30, "O 2p": 12, "H 1s": 2, "the rest": 5}}, "structure": {"cell": {"a": 5.844, "b": 8.238, "c": 10.158, "alpha": 109.28, "beta": 104.48, "gamma": 91.93}, "sites": [["C", "1a", 0, 0, 0], ["C", "1a", 0.0063, 0.1147, 0.6018], ["C", "1a", 0.0698, 0.0178, 0.1457], ["C", "1a", 0.1904, 0.2293, 0.6017], ["C", "1a", 0.295, 0.6353, 0.2732], ["C", "1a", 0.3126, 0.7641, 0.406], ["C", "1a", 0.37, 0.3409, 0.7361], ["C", "1a", 0.4635, 0.6351, 0.1978], ["C", "1a", 0.5033, 0.8952, 0.4638], ["C", "1a", 0.51, 0.538, 0.6186], ["C", "1a", 0.6249, 0.1066, 0.0291], ["C", "1a", 0.6529, 0.7672, 0.2572], ["C", "1a", 0.6759, 0.8991, 0.3906], ["C", "1a", 0.7016, 0.5682, 0.868], ["C", "1a", 0.6982, 0.1263, 0.175], ["C", "1a", 0.7445, 0.5232, 0.5758], ["C", "1a", 0.7783, 0.0432, 0.9456], ["C", "1a", 0.8793, 0.0353, 0.4577], ["C", "1a", 0.9184, 0.0806, 0.2313], ["C", "1a", 0.9477, 0.5663, 0.8394], ["C", "1a", 0.9488, 0.6142, 0.7084], ["H", "1a", 0.0841, 0.6519, 0.9342], ["H", "1a", 0.1105, 0.9495, 0.9283], ["H", "1a", 0.182, 0.7609, 0.4647], ["H", "1a", 0.2396, 0.9823, 0.1931], ["H", "1a", 0.3603, 0.4703, 0.5257], ["H", "1a", 0.4474, 0.5317, 0.0953], ["H", "1a", 0.4835, 0.6746, 0.6599], ["H", "1a", 0.4584, 0.1444, 0.9806], ["H", "1a", 0.5178, 0.9959, 0.5669], ["H", "1a", 0.5869, 0.1796, 0.2457], ["H", "1a", 0.6593, 0.7014, 0.907], ["H", "1a", 0.6988, 0.5097, 0.9492], ["H", "1a", 0.7443, 0.5801, 0.4928], ["H", "1a", 0.7667, 0.3856, 0.5335], ["H", "1a", 0.7872, 0.7648, 0.2002], ["H", "1a", 0.9765, 0.0888, 0.6937], ["H", "1a", 0.9935, 0.434, 0.8187], ["O", "1a", 0.0987, 0.7223, 0.7108], ["O", "1a", 0.3752, 0.3134, 0.8493], ["N", "1a", 0.1811, 0.2214, 0.4668], ["N", "1a", 0.52, 0.4696, 0.7349], ["N", "1a", 0.9925, 0.1039, 0.3813], ["Cl", "1a", 0.0613, 0.4679, 0.2013], ["F", "1a", 0.7073, 0.0208, 0.8031]], "relaxed_in": "r²SCAN+rVV10", "starting_structure": "a measured one from the Crystallography Open Database"}, "ground_state": {"method": "r²SCAN+rVV10", "program": "our DFT code", "energy_above_hull_meV_per_atom": 278, "magnetic_order": "none"}, "notes_on_the_results": {"notes": ["What a shell has below the lowest energy that is counted, as in the 2s bands of N, O and F, is left out, so its count can be short. That limit may run through a band here, so the marks and centres of N 2p may depend on it."]}, "run_times": {"this_property": ["Our DFT code, r²SCAN+rVV10 single point with density of states (45 atoms, 60 k-points, 480-point k-mesh for the density of states): 3.0 min on 16 vCPUs (AMD EPYC)."]}}